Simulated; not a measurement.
{"formula": "CrSb(PO4)2", "space_group": "P2_1/m", "property": "refractive index and optical absorption", "method": {"name": "r²SCAN+U by independent particles, moved to HSE06's gap, without excitons, local fields, phonons or spin–orbit coupling", "program": "dft", "known_error": "We have no test on magnets, and in our tests on 54 other crystals with direct gaps over 1.2 eV, it missed the refractive index measured below the gap by 3% on average."}, "notes": ["In a magnet one shift for all transitions is crude, and those within an ion's own shell, which colour many such crystals, are missing. If p, d or f levels of Sb form a band edge, spin–orbit coupling mixes them, which can brighten a weak or forbidden transition, though not one that parity forbids, and can shrink the spread between polarisations.", "The onsets share the error of HSE06's gap. In our tests on 44 magnetic insulators of 3d metals, HSE06 missed the measured gap, mostly an edge of absorption, by 0.7 eV on average, and was usually too wide.", "The remaining notes are on the crystal's structure and ground state.", "In our tests on oxides, the gap in r²SCAN with a U missed measured ones by 0.5 eV on average, and was about as often too wide as too narrow.", "r²SCAN+U can choose the wrong magnetic order, or give one to a crystal that really has none."], "structure": {"cell": {"a": 4.828, "b": 5.802, "c": 10.993, "beta": 100.65}, "sites": [["Cr", "2e", 0.0476, 0.25, 0.3037], ["Sb", "2e", 0.4941, 0.25, 0.7704], ["P", "2e", 0.5609, 0.25, 0.126], ["P", "2e", 0.8854, 0.25, 0.5706], ["O", "2e", 0.2082, 0.25, 0.6126], ["O", "2e", 0.2805, 0.25, 0.1702], ["O", "2e", 0.5434, 0.25, 0.9904], ["O", "2e", 0.8181, 0.25, 0.4305], ["O", "4f", 0.2469, 0.5461, 0.8062], ["O", "4f", 0.244, 0.537, 0.3744]], "relaxed_in": "r²SCAN+U (U = 1 eV on Cr)", "starting_structure": "a calculated one from the Materials Project"}, "values": {"refractive_index_at_long_wavelengths": 1.85, "electronic_permittivity": 3.42, "refractive_index_at_589_nm": 1.89, "refractive_index_at_589_nm_by_polarisation": {"at 31° from a": 1.83, "along b": 1.91, "at 20° from c": 1.92}, "birefringence_at_long_wavelengths": 0.079, "birefringence_at_589_nm": 0.086, "abbe_number": 32, "onset_of_direct_absorption_at_1_per_μm_eV": 4.18, "onset_above_band_gap_eV": 0.09, "onset_of_direct_absorption_at_10_per_μm_eV": 4.85, "direct_absorption_at_589_nm_per_μm": 0, "efficiency_of_an_ideal_solar_cell_0.5_μm_thick_by_direct_absorption_percent": 0.0}, "ground_state": {"method": "r²SCAN+U", "program": "dft", "energy_above_hull_meV_per_atom": 83, "magnetic_order": "antiferromagnetic"}, "notes_on_the_results": {"notes": ["Every transition is moved up by 1.20 eV, which makes the least direct gap 4.09 eV, as in HSE06. That is also its band gap.", "The transition across r²SCAN+U's least direct gap is forbidden or nearly so: its Kane energy 2|p|²/m is under 0.01 eV. The first transition at that point whose mean Kane energy is 1 eV or more lies 2.16 eV higher.", "Some polarisation reaches 1 per μm at 4.14 eV, and at 4.46 eV all of them do, a spread of 0.32 eV. The first polarisation lies along b and the last along c, 90° apart.", "Up to 11 eV, the mean ε₂, smoothed by 0.1 eV, has peaks of 3.4 at 6.7 eV and 4.1 at 7.9 eV."]}, "run_times": {"this_property": ["HSE06 single point with band energies (48 atoms, 12 k-points, bands at 7 k-points, spin-polarised): 62 s on 32 vCPUs (AMD EPYC).", "r²SCAN+U single point with independent-particle optics (48 atoms, 70 k-points, 328 bands, k·p interpolation between the k-points, spin-polarised): 2.1 min on 16 vCPUs (AMD EPYC).", "r²SCAN+U single point with independent-particle optics (48 atoms, 70 k-points, 1 k-point for the optics, 93 empty bands, spin-polarised): 67 s on 16 vCPUs (AMD EPYC).", "Together these used 84 vCPU-minutes."]}}